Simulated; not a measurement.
{"formula": "AgTaO3", "space_group": "R-3c", "property": "Seebeck coefficient against doping and temperature", "of": {"carriers": "electrons"}, "method": {"name": "Boltzmann equation at a constant relaxation time, on HSE06's bands with spin–orbit coupling, as our own script fitted them to its levels and r²SCAN's", "program": "The DFT code and BoltzTraP2 26.3.1", "known_error": "In our only tests with gaps over 1 eV in r²SCAN, on three oxides and TiCoSb, whose gaps reach 2.2 eV, it fell short of all 14 measured coefficients, typically by a third."}, "notes": ["BoltzTraP2 interpolated the bands from 401 k-points that symmetry leaves distinct, and misses further points near the edges by about 1 meV.", "Each mass is that of one parabolic band with as many electrons and the same conductivity or Seebeck coefficient.", "The values without an axis are for grains of all orientations side by side.", "While one sign of carrier conducts, the coefficient depends on how the relaxation time changes with energy, and not on its length. The second set of values has scattering in proportion to the density of states, which in doped crystals missed measurements by more, nearly always falling short, and sometimes had the wrong sign.", "The highest power factor is sought among the dopings of 10¹⁷ to 10²¹ per cm³ that give the coefficient the carriers' own sign, and leave the Fermi level within 0.5 eV of the gap.", "Doping only moves the Fermi level in the static crystal's bands, which is crude at 10²¹ per cm³. Phonon drag and polarons are left out, and whether the crystal can be so doped or so heated isn't calculated.", "The remaining notes are on the crystal's structure and ground state.", "r²SCAN puts Cu's and Ag's filled d levels too high, so such a compound's gap is typically 0.8 to 1.5 eV too narrow, and can close."], "values": {"net_doping_per_cm3": [1e+18, 1e+19, 1e+20, 1e+21], "seebeck_coefficient_microvolt_per_K": {"300 K": [-588, -392, -207, -68], "600 K": [-687, -489, -294, -116], "900 K": [-734, -535, -338, -149]}, "seebeck_coefficient_with_scattering_by_density_of_states_microvolt_per_K": {"300 K": [-515, -319, -141, -58], "600 K": [-629, -432, -242, -99], "900 K": [-693, -495, -301, -131]}, "seebeck_coefficient_by_axis_microvolt_per_K": {"a": {"300 K": [-588, -392, -208, -68], "600 K": [-687, -489, -294, -116], "900 K": [-734, -536, -338, -149]}, "c": {"300 K": [-588, -391, -207, -68], "600 K": [-687, -489, -294, -116], "900 K": [-733, -535, -338, -149]}}, "conductivity_over_relaxation_time_1e18_per_ohm_m_s": {"300 K": [0.057, 0.57, 5.6, 51], "600 K": [0.053, 0.53, 5.3, 49], "900 K": [0.05, 0.5, 5.0, 47]}, "conductivity_over_relaxation_time_by_axis_1e18_per_ohm_m_s": {"a": {"300 K": [0.055, 0.55, 5.4, 49], "600 K": [0.052, 0.52, 5.1, 48], "900 K": [0.049, 0.49, 4.9, 46]}, "c": {"300 K": [0.061, 0.61, 6.0, 54], "600 K": [0.056, 0.56, 5.6, 52], "900 K": [0.053, 0.53, 5.3, 50]}}, "fermi_level_above_the_conduction_band_bottom_eV": {"300 K": [-0.11, -0.05, 0.02, 0.15], "600 K": [-0.28, -0.16, -0.03, 0.14], "900 K": [-0.47, -0.29, -0.11, 0.12]}, "conductivity_mass_in_electron_masses": {"300 K": [0.49, 0.49, 0.5, 0.56], "600 K": [0.53, 0.53, 0.54, 0.57], "900 K": [0.56, 0.56, 0.56, 0.59]}, "seebeck_mass_in_electron_masses": {"300 K": [2.1, 2.1, 2.2, 2.3], "600 K": [2.2, 2.2, 2.3, 2.2], "900 K": [2.1, 2.1, 2.1, 2.0]}, "highest_power_factor_over_relaxation_time_1e10_W_per_m_K2_s": {"300 K": 30, "600 K": 71, "900 K": 110}, "doping_at_that_power_factor_per_cm3": {"300 K": 4e+20, "600 K": 6e+20, "900 K": 8e+20}, "seebeck_coefficient_at_that_power_factor_microvolt_per_K": {"300 K": -119, "600 K": -155, "900 K": -167}, "gap_of_these_bands_eV": 3.36}, "structure": {"cell": {"a": 5.522, "c": 13.763}, "sites": [["Ag", "6a", 0, 0, 0.25], ["Ta", "6b", 0, 0, 0], ["O", "18e", 0.442, 0, 0.25]], "relaxed_in": "r²SCAN", "starting_structure": "a calculated one from the Materials Project"}, "ground_state": {"method": "r²SCAN", "program": "dft", "energy_above_hull_meV_per_atom": 0, "magnetic_order": "none"}, "notes_on_the_results": {"notes": ["The bands are r²SCAN's, corrected by a fit to HSE06's own levels at 51 k-points. Near the edges the fit misses a point that is left out of it by about 3 meV, on average.", "The bands have a gap of 3.36 eV, against a gap of 2.25 eV in r²SCAN with spin–orbit coupling.", "Within 0.3 eV of their bottom, the conduction bands have minima at the zone-boundary point k = (0, 0.5, 1) (3 valleys), at Γ (one valley, 0.04 eV higher) and at Γ (one valley, 0.06 eV higher). Here k is in the reciprocal axes of the conventional cell. Valleys with a barrier of under 15 meV between them count as one."]}, "run_times": {"this_property": ["r²SCAN+SOC single point with band energies, 5 runs (10 atoms, 4×4×4 k-mesh): from 8 s (bands at 44 k-points) to 30 s (bands at 94 k-points) on 16 vCPUs (Intel Xeon), summing to 89 s.", "r²SCAN+SOC single point with band energies, 3 runs (10 atoms, 4×4×4 k-mesh): from 13 s (bands at 5 k-points) to 22 s (bands at 6 k-points) on 4 vCPUs (Intel Xeon), summing to 53 s.", "Gaussian-process model of a hybrid's correction to the bands, 3 runs: 2 to 3 s each on 4 vCPUs (AMD EPYC), summing to 8 s.", "HSE06+SOC single point with band energies, 2 runs (10 atoms, 3×3×3 k-mesh, light settings): 2.3 min (bands at 25 k-points) and 2.5 min (bands at 20 k-points) on 16 vCPUs (Intel Xeon).", "BoltzTraP2, band interpolation and Boltzmann transport (10 atoms, 12 bands, 401 irreducible k-points): 8 s on 4 vCPUs (AMD EPYC).", "BoltzTraP2, band interpolation and search for valleys (10 atoms, 12 bands, 401 irreducible k-points): 4 s on 4 vCPUs (AMD EPYC).", "Together these used 1.8 vCPU-hours."]}}